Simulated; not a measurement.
{"formula": "RbSi2BO6", "space_group": "P2_12_12_1", "property": "band gap", "method": {"name": "HSE06, without phonons or spin–orbit coupling, but for the values that name the coupling", "program": "dft"}, "values": {"band_gap_eV": 7.23, "gap_type": "direct", "valence_top_at": "Γ", "conduction_bottom_at": "Γ", "least_direct_gap_eV": 7.23, "band_gap_with_spin_orbit_eV": 7.23}, "structure": {"cell": {"a": 4.783, "b": 10.162, "c": 10.525}, "sites": [["Rb", "4a", 0.2051, 0.034, 0.3152], ["Si", "4a", 0.2216, 0.3905, 0.4338], ["Si", "4a", 0.2344, 0.3038, 0.9258], ["B", "4a", 0.2187, 0.2296, 0.6572], ["O", "4a", 0.014, 0.3114, 0.3402], ["O", "4a", 0.0254, 0.7979, 0.4746], ["O", "4a", 0.0448, 0.1213, 0.6095], ["O", "4a", 0.1289, 0.2611, 0.7881], ["O", "4a", 0.1392, 0.5478, 0.4283], ["O", "4a", 0.1828, 0.3494, 0.5811]], "relaxed_in": "r²SCAN", "starting_structure": "a guess, made by putting other elements into another crystal's structure, and relaxing or resizing it with learned potentials"}, "ground_state": {"method": "r²SCAN", "program": "dft", "energy_above_hull_meV_per_atom": 0, "band_gap_eV": 6.08, "magnetic_order": "none"}, "notes_on_the_results": {"notes": ["Spin–orbit coupling doesn't change the gap in r²SCAN on this structure, and so is taken not to change HSE06's."], "on_the_method": {"known_error": "In our tests on 19 crystals other than halides to which it gave over 6 eV, HSE06 missed the measured gap, mostly an edge of absorption, by 0.65 eV on average, and was usually too narrow."}}, "run_times": {"this_property": ["HSE06 single point with band energies (40 atoms, 12 k-points, bands at 4 k-points): 41 s on 16 vCPUs (Intel Xeon).", "r²SCAN+SOC single point with band energies (40 atoms, 24 k-points, with a search for the band edges over many further k-points): 5.6 min on 16 vCPUs (Intel Xeon).", "Together these used 1.7 vCPU-hours.", "Of these, the runs added for a study of the band edges with spin–orbit coupling (methods run: r²SCAN+SOC) used 89 vCPU-minutes.", "A calculation may also rest on runs that weren't added for it."]}}